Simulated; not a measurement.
{"formula": "AgIn5Ga4", "space_group": "P4/mmm", "property": "optical response and colour of a metal", "method": {"name": "r²SCAN", "program": "dft", "known_error": "In our tests on 21 metals, its reflectance near 633 nm missed the measured one by 4 percentage points in the median, but by 19 to 28 in copper, TiN and AuAl₂, and in an earlier test by 38 in VN."}, "notes": ["The spectrum is that of independent particles, without local fields or spin–orbit coupling. The free electrons' damping isn't calculated, but taken as 0.1 eV. The transitions between bands are smeared by 0.1 eV, and their lifetimes, which would smooth peaks and dips, are left out.", "A reflectance is a flat surface's at normal incidence, and the colour is that of its mirror reflection in daylight. They and ε are means over polarisations. The film is free-standing and has that mean ε, and the sunlight is AM1.5G. The sphere is far smaller than the wavelength, and a value for a range is a mean over photon energy.", "The lowest plasmon is taken as the first energy at which ε₁ rises through zero with an ε₂ under 2, or under 5 if that zero is sharp. The strongest peak of energy loss can lie far higher. Over 8 eV ε₁ often grazes zero, so the plasmon can be many eV wide, and another zero could have counted. Its energy hasn't been tested against measurement."], "structure": {"cell": {"a": 3.173, "c": 21.663}, "sites": [["Ag", "1a", 0, 0, 0], ["In", "1d", 0.5, 0.5, 0.5], ["In", "2h", 0.5, 0.5, 0.0944], ["In", "2h", 0.5, 0.5, 0.2981], ["Ga", "2g", 0, 0, 0.1957], ["Ga", "2g", 0, 0, 0.3984]], "relaxed_in": "r²SCAN", "starting_structure": "a calculated one from the Alexandria database"}, "values": {"unscreened_plasma_energy_of_free_electrons_eV": 8.83, "least_unscreened_plasma_energy_over_polarisations_eV": 7.48, "polarisation_of_plasmon_and_onset": "across c", "lowest_plasmon_eV": 11.98, "interband_onset_eV": null, "reflectance_percent": {"450 nm": 90, "550 nm": 90, "633 nm": 90, "650 nm": 89}, "permittivity_at_633_nm": {"ε1": -46, "ε2": 19}, "interband_ε2": {"0.5 eV": 217, "0.75 eV": 91, "1 eV": 66, "1.25 eV": 44, "1.5 eV": 40, "2 eV": 17, "3 eV": 4.9, "5 eV": 1.3}, "plasmonic_quality_−ε1/ε2_at_633_nm": 2.4, "colour_CIELAB": {"L*": 96, "a*": 0, "b*": 0, "C*": 0}, "sunlight_absorbed_by_an_opaque_piece_percent": 10, "daylight_through_a_10_nm_film_percent": 12, "width_of_hyperbolic_range_eV": 0.0, "absorption_of_a_small_sphere_in_water_um2_per_um3": {"400 to 700 nm": 3.3, "700 to 1350 nm": 0.96}, "mean_interband_ε2_from_800_to_2500_nm": 76}, "ground_state": {"method": "r²SCAN", "program": "dft", "energy_above_hull_meV_per_atom": 107, "magnetic_order": "none"}, "notes_on_the_results": {"notes": ["The free electrons' plasma energy is 8.83 eV (9.4 across c and 7.5 along c). The plasmon is given for light polarised across c, where the crystal conducts best. With the transitions between bands, the lowest plasmon lies at 11.98 eV, where that polarisation's ε₁ rises through zero and ε₂, with the free electrons' part, is 0.23.", "For light polarised across c, the ε₂ of the transitions between bands is already over 1 at 0.3 eV, the lowest energy that is looked at, so no onset is given. A clear window, in which it stays under 1 just above the plasmon, is looked for only where the plasmon lies under 5 eV.", "The absorption of a small sphere of it in water has no strong, clear peak between 0.5 and 5 eV, but rises to 71 μm² per μm³ by 5 eV. The sphere's plasmon needs ε₁ near −3.5 and a small ε₂."]}, "run_times": {"this_property": ["r²SCAN single point with independent-particle optics (10 atoms, 288 k-points, 144-point k-mesh for the optics, 135 bands, k·p interpolation between the k-points): 3.4 min on 4 vCPUs (AMD EPYC)."]}}